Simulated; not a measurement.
{"formula": "AuMo6Se6", "space_group": "C2/m", "property": "Mössbauer parameters", "of": {"nucleus": "197Au"}, "method": {"name": "r²SCAN+rVV10", "program": "dft", "known_error": "Those of linear gold(I) were 11 to 38% too small, and those of square-planar gold(III) up to 1.9 mm/s off, most of all where the measured one is near zero."}, "notes": ["Spin–orbit coupling is left out, which can move the gradients at and beside Au. In our tests it moved some heavy elements' by next to nothing, and Bi's in Bi₂Se₃ by over half."], "values": {"sites": {"Au": {"isomer_shift_mm_per_s": null, "quadrupole_splitting_mm_per_s": -2.67, "Vzz_1e21_V_per_m2": -25.1, "asymmetry": 0.09, "Vzz_axis": "towards a neighbouring Se"}}}, "structure": {"cell": {"a": 16.332, "b": 4.471, "c": 8.809, "beta": 118.91}, "sites": [["Au", "2a", 0, 0, 0], ["Mo", "4i", 0.1431, 0, 0.3815], ["Mo", "4i", 0.2916, 0, 0.6971], ["Mo", "4i", 0.3143, 0, 0.4189], ["Se", "4i", 0.124, 0, 0.6575], ["Se", "4i", 0.1721, 0, 0.0996], ["Se", "4i", 0.4595, 0, 0.72]], "relaxed_in": "r²SCAN+rVV10", "starting_structure": "a guess, made by putting other elements into a known structure and scaling its cell"}, "ground_state": {"method": "r²SCAN+rVV10", "program": "dft", "energy_above_hull_meV_per_atom": 117, "magnetic_order": "none"}, "notes_on_the_results": {"notes": ["The parameters are for atoms at rest. Velocities are for the γ ray of 77.3 keV. The splitting has the sign of eQVzz, for the ground level's tabulated quadrupole moment Q of +547 mb (Stone, IAEA, INDC(NDS)-0833, 2021).", "At Au the isomer shift comes out as −0.27 mm/s.", "By Löwdin's projections in the DFT code, Au's d orbitals hold 9.72 electrons, and dxy + dx²−y² − (dxz + dyz)/2 − dz² is +0.15, with z along the axis of Vzz. These counts move charge from anions to cations, so they compare only between sites with like neighbours, and to about 0.03 electron. A positive imbalance makes Vzz more positive, but uneven p orbitals, which aren't counted, often outweigh it.", "The isomer shift is against a source in Pt, from the density at the nucleus by a straight line that is fitted to the measured shifts of 12 sites. It misses those by nearly a fifth of their range, so the shift isn't given as a value."]}, "run_times": {"this_property": ["r²SCAN+rVV10 single point with electric field gradients (13 atoms, 768 k-points): 72 s on 16 vCPUs (Intel Xeon).", "r²SCAN+rVV10 single point with electric field gradients on a coarser k-mesh as a check (13 atoms, 324 k-points): 3.0 min on 4 vCPUs (Intel Xeon).", "r²SCAN+rVV10 single point (13 atoms, 324 k-points): 40 s on 16 vCPUs (Intel Xeon).", "Together these used 42 vCPU-minutes."]}}